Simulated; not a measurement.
{"formula": "Rb5SbS4Br2", "space_group": "Amm2", "property": "relaxed structure and formation energy", "method": {"name": "r²SCAN+rVV10", "program": "dft"}, "notes": ["A learned potential took the relaxation's first steps, and DFT finished it. No distortion of lower symmetry was looked for, except any that an order of spins or orbitals brings, so the crystal may be unstable against one.", "The values with spin–orbit coupling rest on a further run, with no atom moved. All the others leave it out.", "The hull is built from a list of measured and predicted phases of these elements, in the same method. Most of those were relaxed by a learned potential and then loosely by DFT, which in a few left the potential's cell as it was.", "A label such as Rb1 counts that element's sites, in the structure's order.", "Our list of phases has no other structure of this formula, so none was compared.", "The gap in r²SCAN+rVV10 is typically 20 to 30% too narrow, by our tests."], "structure": {"cell": {"a": 10.108, "b": 11.038, "c": 7.954}, "sites": [["Rb", "2a", 0, 0, 0], ["Rb", "8f", 0.2664, 0.1915, 0.4679], ["Sb", "2b", 0.5, 0, 0.9461], ["S", "4c", 0.3101, 0, 0.1157], ["S", "4e", 0.5, 0.1686, 0.7676], ["Br", "4d", 0, 0.2288, 0.7224]], "relaxed_in": "r²SCAN+rVV10", "before_relaxation": {"source": "a calculated one from the Alexandria database", "space_group": "Amm2", "cell": {"a": 10.168, "b": 11.656, "c": 8.131}, "sites": [["Rb", "2a", 0, 0, 0], ["Rb", "8f", 0.2685, 0.1953, 0.4739], ["Sb", "2b", 0.5, 0, 0.9576], ["S", "4c", 0.3104, 0, 0.1269], ["S", "4e", 0.5, 0.1615, 0.7808], ["Br", "4d", 0, 0.2267, 0.7284]]}}, "values": {"formation_energy_eV_per_atom": -1.331, "energy_above_hull_meV_per_atom": 55, "cohesive_energy_eV_per_atom": 3.18, "band_gap_eV": 2.74, "gap_is_direct": false, "least_direct_gap_eV": 2.8, "density_g_per_cm3": 3.13, "volume_Å3_per_atom": 36.98, "magnetic_order": "none", "formation_energy_with_spin_orbit_eV_per_atom": -1.328, "band_gap_with_spin_orbit_eV": 2.74, "least_direct_gap_with_spin_orbit_eV": 2.8, "dimensions_of_bonding": 3, "is_polar": true, "nearest_neighbours_Å": {"Sb–S": 2.34, "Rb–S": 3.24, "Rb–Br": 3.35}, "neighbours": {"Rb1": "2 S at 3.27 Å and 4 Br (2 at 3.35 and 2 at 3.48 Å)", "Rb2": "4 S at 3.24 to 3.63 Å and 2 Br at 3.39 and 3.44 Å", "Sb": "4 S (2 at 2.34 and 2 at 2.35 Å) [SbS₄ tetrahedron]", "S1": "1 Sb at 2.35 Å and 5 Rb (1 at 3.27, 2 at 3.54 and 2 at 3.63 Å)", "S2": "1 Sb at 2.34 Å and 4 Rb (2 at 3.24 and 2 at 3.36 Å)", "Br": "6 Rb at 3.35 to 3.48 Å"}, "lowest_mixture_of_other_formulas": [{"formula": "Rb3SbS4", "space_group": "Pnma", "share_of_atoms": 0.667, "formation_energy_eV_per_atom": -1.087, "structure_is_from": "the Materials Project"}, {"formula": "RbBr", "space_group": "Pm-3m", "share_of_atoms": 0.333, "formation_energy_eV_per_atom": -1.985, "structure_is_from": "the Materials Project"}], "energy_above_that_mixture_meV_per_atom": 55}, "notes_on_the_results": {"notes": ["The formation energy is relative to bcc Rb, rhombohedral Sb, orthorhombic S₈ and solid Br₂.", "The RbBr in the mixture lies 3 meV per atom below its usual form, which is in space group Fm-3m (COD 9009737).", "No moments survive from a start with parallel spins.", "The band gap is indirect, from the zone-boundary point k = (0, 1, 0) to Γ. The least direct gap lies at the zone-boundary point k = (0, 1, 0). Here k is in the reciprocal axes of the conventional cell."], "on_the_method": {"known_error": "On compounds with a large volume per atom in our tests, it missed measured formation enthalpies by 0.06 eV per atom and volumes by 1.7% on average. Its competing phases and elements may have used any of our builds. Put on one zero, their energies agreed within 0.13 meV per atom in nine of ten, but about one magnetic run in fifty ended in another state."}}, "run_times": {"relaxation_and_ground_state": ["The learned potential PET-MAD, first guess at the structure, which DFT may not use (12 atoms): 12 s on 4 vCPUs (Intel Xeon).", "r²SCAN+rVV10 single point, 2 runs (12 atoms): 12 s (16 k-points) and 24 s (24 k-points, spin-polarised) on 4 vCPUs (Intel Xeon).", "r²SCAN+rVV10 relaxation, 2 runs (12 atoms): 11 s (96 k-points, 2 steps) and 21 s (24 k-points, 6 steps) on 16 vCPUs (Intel Xeon).", "r²SCAN+rVV10 single point with band energies (12 atoms, 24 k-points, bands at 54 k-points): 13 s on 16 vCPUs (Intel Xeon).", "r²SCAN+rVV10 single point with band energies (12 atoms, 24 k-points, bands at 8 k-points): 17 s on 4 vCPUs (Intel Xeon).", "r²SCAN+rVV10+SOC single point with band energies (12 atoms, 16 k-points, bands at 10 k-points): 10 s on 16 vCPUs (AMD EPYC).", "Together these used 19 vCPU-minutes."]}}